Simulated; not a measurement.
{"formula": "C8H8O3", "space_group": "P-1", "property": "effective masses", "method": {"name": "r²SCAN+rVV10 without spin–orbit coupling or phonons, as the bare bands' conductivity masses, averaged over each edge's carriers at 300 K", "program": "The DFT code and BoltzTraP2 26.3.1"}, "notes": ["A carrier's mass is the harmonic mean over directions.", "The distance to the next band is the least at one k-point, among the states within 0.1 eV of the edge.", "A density-of-states mass gives the effective density of states at 300 K, and can lie under the conductivity mass where a band isn't parabolic.", "Values are capped at 50 mₑ. A heavier mass is only rough, and the interpolation's noise can make it far too light.", "Coordinates of k are in the reciprocal axes of the conventional cell.", "The remaining notes are on the crystal's structure and ground state.", "In a crystal of molecules, the gap in r²SCAN+rVV10 was typically 35 to 45% narrower than by G₀W₀ in our tests."], "structure": {"cell": {"a": 3.707, "b": 7.051, "c": 12.921, "alpha": 99.71, "beta": 92.8, "gamma": 90.51}, "sites": [["C", "2i", 0.0242, 0.1873, 0.2147], ["C", "2i", 0.0271, 0.9683, 0.3407], ["C", "2i", 0.1333, 0.1727, 0.7344], ["C", "2i", 0.1088, 0.1509, 0.3174], ["C", "2i", 0.1384, 0.957, 0.8605], ["C", "2i", 0.2155, 0.1374, 0.8367], ["C", "2i", 0.2817, 0.299, 0.3958], ["C", "2i", 0.3759, 0.2945, 0.9189], ["H", "2i", 0.0958, 0.9396, 0.4189], ["H", "2i", 0.1948, 0.3129, 0.7151], ["H", "2i", 0.1991, 0.9255, 0.9387], ["H", "2i", 0.2189, 0.4385, 0.2476], ["H", "2i", 0.266, 0.4336, 0.9088], ["H", "2i", 0.3279, 0.2701, 0.9983], ["H", "2i", 0.3324, 0.6944, 0.088], ["H", "2i", 0.464, 0.3669, 0.5386], ["O", "2i", 0.0997, 0.3568, 0.1858], ["O", "2i", 0.3493, 0.2541, 0.4893], ["O", "2i", 0.361, 0.4623, 0.3763]], "relaxed_in": "r²SCAN+rVV10", "starting_structure": "a measured one from the Crystallography Open Database"}, "values": {"electron_mass_mₑ": 6.8, "electron_masses_by_direction_mₑ": {"at 19° from the normal to the bc plane": 4.0, "at 20° from b": 5.7, "at 4° from the normal to the ab plane": "over 50"}, "electron_density_of_states_mass_mₑ": 5.5, "effective_density_of_conduction_states_at_300_K_per_cm3": 3.3e+20, "conduction_bottom_at": "zone-boundary point k = (0, 0.5, 0)", "distance_to_the_next_conduction_band_eV": 0.1, "hole_mass_mₑ": 3.2, "hole_masses_by_direction_mₑ": {"at 5° from a": 1.3, "at 5° from b": 5.3, "normal to the ab plane": "over 50"}, "hole_density_of_states_mass_mₑ": 4.5, "effective_density_of_valence_states_at_300_K_per_cm3": 2.4e+20, "valence_top_at": "Γ", "distance_to_the_next_valence_band_eV": 0.02}, "ground_state": {"method": "r²SCAN+rVV10", "program": "dft", "energy_above_hull_meV_per_atom": 148, "magnetic_order": "none"}, "notes_on_the_results": {"notes": ["Electrons, whose edge lies at the zone-boundary point k = (0, 0.5, 0): 3.97 mₑ at 19° from the normal to the bc plane, 5.71 at 20° from b and 90 at 4° from the normal to the ab plane, with a harmonic mean of 6.85. Their density-of-states mass, with all bands and valleys, is 5.52 mₑ. At the edge's own wavevector, the next band lies 0.22 eV higher. Among the states within 0.1 eV of the edge, that vertical distance falls to about 0.10 eV.", "Holes, whose edge lies at Γ: 1.33 mₑ at 5° from a, 5.26 at 5° from b and 280 normal to the ab plane, with a harmonic mean of 3.17. Their density-of-states mass, with all bands and valleys, is 4.53 mₑ. At the edge's own wavevector, the next band lies 0.04 eV lower. Among the states within 0.1 eV of the edge, that vertical distance falls to about 0.02 eV.", "The remaining notes are on the crystal's structure and ground state.", "Its volume ends 8% smaller than in the measured structure from which it began. The calculation leaves out thermal and zero-point expansion."], "on_the_method": {"known_error": "We have no test on crystals of molecules or on bands as narrow as its electrons' and holes', whose masses depend strongly on the functional, and whose real carriers often hop as small polarons."}}, "run_times": {"this_property": ["r²SCAN+rVV10 single point with band energies, 5 runs (38 atoms, 30 k-points): from 6 s (bands at 7 k-points) to 32 s (bands at 294 k-points) on 16 vCPUs (AMD EPYC), summing to 92 s.", "BoltzTraP2, band interpolation and Boltzmann transport (38 atoms, 4 bands, 352 irreducible k-points): 8 s on 4 vCPUs (AMD EPYC).", "Together these used 25 vCPU-minutes."]}}